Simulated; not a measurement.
{"formula": "NaCl", "space_group": "Fm-3m", "property": "the band gap in LAK, TASK, mTASK or HLE17, semilocal stand-ins for a hybrid", "method": {"name": "a meta-GGA made for gaps, starting from the crystal as relaxed in r²SCAN", "program": "VASP 6.6.1", "settings": {"functional": "HLE17"}, "run_in": "HLE17", "in_general": "Each meta-GGA is self-consistent on the ground state's structure and magnetic order, without spin–orbit coupling. In our tests against measured gaps, mean errors for s–p semiconductors and wide-gap insulators were: TASK +0.1 and −0.5 eV, mTASK +0.4 and +0.5, LAK −0.2 and −2.4, HLE17 −0.3 and −1.7, and r²SCAN −0.6 and −2.5. All were low for oxides with empty d shells, and TASK averaged −0.7 in oxides and fluorides. VASP gives the levels, and our own scripts find the band edges. Any check in GPAW calls Libxc through a wrapper of our own for LAK and HLE17, and makes some of its PAW files afresh.", "caveats": ["HLE17's authors scaled its exchange and correlation empirically, partly to match semiconductors' measured band gaps, and this crystal may have been among those used."]}, "values": {"band_gap_in_HLE17_in_eV": 6.79, "excess_of_the_least_direct_gap_over_the_band_gap_in_HLE17_in_eV": 0}, "structure": {"cell": {"a": 5.606}, "sites": [["Na", "4a", 0, 0, 0], ["Cl", "4b", 0.5, 0.5, 0.5]], "relaxed_in": "r²SCAN", "starting_structure": "a measured one from the Crystallography Open Database"}, "notes_on_the_results": {"notes": ["Band gap in HLE17, by VASP, on the structure that r²SCAN gave: 6.79 eV, direct, at Γ.", "Band gap in r²SCAN itself, by our DFT code in the ground state: 5.97 eV, direct, at Γ."]}, "run_times": {"this_calculation": ["VASP, HLE17 ground state and band-edge search (2 atoms, 6×6×6 k-mesh): 24 s on 16 vCPUs (AMD EPYC)."]}}